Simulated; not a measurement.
{"material": "amorphous HfTiO₄ on GaN", "family": "amorphous insulators on GaN and silicon carbide", "design": {"channel": "GaN", "host": "Ti", "guest": "Hf", "share": 0.5, "nitrogen": 0}, "what": "one periodic stack of amorphous HfTiO₄ and GaN(0001), with two interfaces", "formula": "Ga120Hf18Ti18H18N120O81", "method": "Quenched from the melt with the learned potential PET-MAD, and partly relaxed in r²SCAN with the channel's inner planes held. The barriers use this stack's line-up, HSE06 edges for the channel, and dielectric-dependent PBE0 edges for the vibrating glass. The channel is two mirrored halves, whose backs are capped with hydrogen and face each other across a gap.", "check_against_measurements": {"summary": "Barriers for holes were compared with 18 photoemission values from three groups, mostly of simple oxides on GaN. A change of insulator within one group's values was 0.63 eV off, against 1.03 eV for predicting no change, but among the metal oxides alone it was hardly better than predicting no change. Barriers for electrons failed the same check (1.6 eV off, no better than no change), and oxynitrides, the interface's own dipole and the other properties are unchecked.", "properties": {"barrier for holes": {"bar": "missed, with an error in a change of 0.63 eV, where 0.5 was allowed and predicting no change gives 1.03", "least_change_taken_as_resolved": "0.65 eV"}}, "failed": {"barrier for electrons": "an error in a change of 1.63 eV, against a bar of 0.50 and 1.60 for predicting no change"}}, "known_limit": "Against 12 measured cases on GaN and SiC, ten of this method's conduction edges were within about 0.8 eV, as often high as low. MgO's was about 3 eV too low, and that of an oxide of Al and Ti 1.5 eV too high. So a change in the barrier for electrons between insulators was no better than predicting none.", "caveats": ["By our own rule, a cell is partly crystallised if its cations' strongest Bragg peak is over half a perfect crystal's. Glassy ones have 0.15 to 0.4 of it, and some lie between.", "The hybrid's gaps of these glasses can miss those of real films by about 2 eV either way. Silica's is 9.9 eV against a measured 8.9 (Afanas'ev and Stesmans, 2000), and MgO's barriers on GaN are 2.3 eV for holes and 0.1 for electrons, against a measured 1.2 and 2.8 (Supardan and colleagues, 2019)."], "against_photoemission": "This very pair wasn't compared. In the check's HfO₂ on GaN, the barrier for holes is 0.31 eV above the median of 2 series of measurements (whose values span 1.3 eV). In the check's TiO₂ on GaN, the insulator's conduction edge over the channel's valence edge is 0.53 eV above one group's measured value, and the barrier for holes is 0.34 eV above one group's measured value. This design may miss by another amount.", "quench_ps": 13.8, "partly_crystallised": false, "strongest_bragg_peak_of_the_cations": 0.276, "barriers_ev": {"electrons": 1.264, "holes": 0.713}, "r2scan_gap_at_one_k_point_ev": 2.233, "largest_force_left_ev_angstrom": 0.059, "structure_from_learned_potential": {"lattice_angstrom": [[9.567, 5.524, 0.0], [-9.567, 5.524, 0.0], [0.0, 0.0, 46.288]], "sites_fractional": [["Ga", 0.9924, 0.4953, 0.6055], ["Ga", 0.1613, 0.8301, 0.6069], ["Ga", 0.9967, 0.9932, 0.6042], ["Ga", 0.1613, 0.3332, 0.6049], ["Ga", 0.3297, 0.6656, 0.606], ["Ga", 0.3273, 0.1651, 0.6084], ["Ga", 0.4912, 0.4989, 0.6067], ["Ga", 0.6644, 0.8331, 0.6049], ["Ga", 0.4994, 0.0, 0.6062], ["Ga", 0.6592, 0.3314, 0.6076], ["Ga", 0.829, 0.6644, 0.6054], ["Ga", 0.8356, 0.165, 0.6034], ["N", 0.1619, 0.6634, 0.5932], ["N", 0.3305, 0.9991, 0.5939], ["N", 0.1622, 0.1652, 0.5928], ["N", 0.3288, 0.5, 0.5916], ["N", 0.4961, 0.8324, 0.5921], ["N", 0.4943, 0.3328, 0.593], ["N", 0.6603, 0.6635, 0.5929], ["N", 0.8309, 0.996, 0.5907], ["N", 0.6667, 0.1678, 0.5931], ["N", 0.8254, 0.4954, 0.5926], ["N", 0.9971, 0.8281, 0.5907], ["N", 0.9975, 0.3335, 0.5904], ["Ga", 0.1661, 0.6663, 0.5505], ["Ga", 0.3327, 0.0001, 0.5509], ["Ga", 0.1667, 0.1667, 0.5504], ["Ga", 0.3332, 0.5003, 0.5499], ["Ga", 0.4994, 0.8333, 0.55], ["Ga", 0.4992, 0.3333, 0.5508], ["Ga", 0.6657, 0.6659, 0.5503], ["Ga", 0.8332, 0.9993, 0.5492], ["Ga", 0.6666, 0.1673, 0.5503], ["Ga", 0.8319, 0.4989, 0.5503], ["Ga", 0.9999, 0.8324, 0.5495], ["Ga", 0.0002, 0.3338, 0.5492], ["N", 0.0, 0.5, 0.5362], ["N", 0.1667, 0.8333, 0.5362], ["N", 0.0, 0.0, 0.5362], ["N", 0.1667, 0.3333, 0.5362], ["N", 0.3333, 0.6667, 0.5362], ["N", 0.3333, 0.1667, 0.5362], ["N", 0.5, 0.5, 0.5362], ["N", 0.6667, 0.8333, 0.5362], ["N", 0.5, 0.0, 0.5362], ["N", 0.6667, 0.3333, 0.5362], ["N", 0.8333, 0.6667, 0.5362], ["N", 0.8333, 0.1667, 0.5362], ["Ga", 0.0, 0.5, 0.4939], ["Ga", 0.1667, 0.8333, 0.4939], ["Ga", 0.0, 0.0, 0.4939], ["Ga", 0.1667, 0.3333, 0.4939], ["Ga", 0.3333, 0.6667, 0.4939], ["Ga", 0.3333, 0.1667, 0.4939], ["Ga", 0.5, 0.5, 0.4939], ["Ga", 0.6667, 0.8333, 0.4939], ["Ga", 0.5, 0.0, 0.4939], ["Ga", 0.6667, 0.3333, 0.4939], ["Ga", 0.8333, 0.6667, 0.4939], ["Ga", 0.8333, 0.1667, 0.4939], ["N", 0.1667, 0.6667, 0.4801], ["N", 0.3333, 1.0, 0.4801], ["N", 0.1667, 0.1667, 0.4801], ["N", 0.3333, 0.5, 0.4801], ["N", 0.5, 0.8333, 0.4801], ["N", 0.5, 0.3333, 0.4801], ["N", 0.6667, 0.6667, 0.4801], ["N", 0.8333, 1.0, 0.4801], ["N", 0.6667, 0.1667, 0.4801], ["N", 0.8333, 0.5, 0.4801], ["N", 0.0, 0.8333, 0.4801], ["N", 1.0, 0.3333, 0.4801], ["Ga", 0.1667, 0.6667, 0.4378], ["Ga", 0.3333, 1.0, 0.4378], ["Ga", 0.1667, 0.1667, 0.4378], ["Ga", 0.3333, 0.5, 0.4378], ["Ga", 0.5, 0.8333, 0.4378], ["Ga", 0.5, 0.3333, 0.4378], ["Ga", 0.6667, 0.6667, 0.4378], ["Ga", 0.8333, 1.0, 0.4378], ["Ga", 0.6667, 0.1667, 0.4378], ["Ga", 0.8333, 0.5, 0.4378], ["Ga", 0.0, 0.8333, 0.4378], ["Ga", 1.0, 0.3333, 0.4378], ["N", 0.0, 0.5, 0.424], ["N", 0.1667, 0.8333, 0.424], ["N", 0.0, 0.0, 0.424], ["N", 0.1667, 0.3333, 0.424], ["N", 0.3333, 0.6667, 0.424], ["N", 0.3333, 0.1667, 0.424], ["N", 0.5, 0.5, 0.424], ["N", 0.6667, 0.8333, 0.424], ["N", 0.5, 0.0, 0.424], ["N", 0.6667, 0.3333, 0.424], ["N", 0.8333, 0.6667, 0.424], ["N", 0.8333, 0.1667, 0.424], ["Ga", 0.0, 0.5, 0.3817], ["Ga", 0.1667, 0.8333, 0.3817], ["Ga", 0.0, 0.0, 0.3817], ["Ga", 0.1667, 0.3333, 0.3817], ["Ga", 0.3333, 0.6667, 0.3817], ["Ga", 0.3333, 0.1667, 0.3817], ["Ga", 0.5, 0.5, 0.3817], ["Ga", 0.6667, 0.8333, 0.3817], ["Ga", 0.5, 0.0, 0.3817], ["Ga", 0.6667, 0.3333, 0.3817], ["Ga", 0.8333, 0.6667, 0.3817], ["Ga", 0.8333, 0.1667, 0.3817], ["N", 0.1667, 0.6667, 0.3679], ["N", 0.3333, 1.0, 0.3679], ["N", 0.1667, 0.1667, 0.3679], ["N", 0.3333, 0.5, 0.3679], ["N", 0.5, 0.8333, 0.3679], ["N", 0.5, 0.3333, 0.3679], ["N", 0.6667, 0.6667, 0.3679], ["N", 0.8333, 1.0, 0.3679], ["N", 0.6667, 0.1667, 0.3679], ["N", 0.8333, 0.5, 0.3679], ["N", 0.0, 0.8333, 0.3679], ["N", 1.0, 0.3333, 0.3679], ["H", 0.3333, 1.0, 0.3459], ["H", 0.1667, 0.1667, 0.3459], ["H", 0.3333, 0.5, 0.3459], ["H", 0.5, 0.8333, 0.3459], ["H", 0.6667, 0.6667, 0.3459], ["H", 0.6667, 0.1667, 0.3459], ["H", 0.8333, 0.5, 0.3459], ["H", 0.0, 0.8333, 0.3459], ["H", 1.0, 0.3333, 0.3459], ["Ga", 0.0056, 0.5091, 0.9985], ["Ga", 0.1704, 0.8389, 0.001], ["Ga", 0.997, 0.9991, 0.9974], ["Ga", 0.1715, 0.3391, 0.0059], ["Ga", 0.3369, 0.6768, 0.9987], ["Ga", 0.3387, 0.1704, 0.0003], ["Ga", 0.4985, 0.5022, 0.0001], ["Ga", 0.6632, 0.8311, 0.0003], ["Ga", 0.4986, 0.0023, 0.998], ["Ga", 0.6686, 0.3436, 0.9989], ["Ga", 0.8379, 0.6701, 0.0003], ["Ga", 0.8312, 0.167, 0.0065], ["N", 0.1694, 0.6718, 0.0144], ["N", 0.3367, 0.0046, 0.0145], ["N", 0.1659, 0.1676, 0.0121], ["N", 0.3329, 0.5085, 0.0144], ["N", 0.5014, 0.8396, 0.0145], ["N", 0.5008, 0.3368, 0.0151], ["N", 0.6682, 0.6665, 0.0137], ["N", 0.8338, 0.0011, 0.0135], ["N", 0.6666, 0.1723, 0.0125], ["N", 0.8388, 0.503, 0.0138], ["N", 0.0037, 0.8413, 0.0144], ["N", 0.0004, 0.3354, 0.0131], ["Ga", 0.1676, 0.6677, 0.0559], ["Ga", 0.334, 0.0001, 0.0561], ["Ga", 0.1666, 0.1646, 0.056], ["Ga", 0.3354, 0.5034, 0.0567], ["Ga", 0.4997, 0.8343, 0.0559], ["Ga", 0.5003, 0.3338, 0.0562], ["Ga", 0.6672, 0.6662, 0.0558], ["Ga", 0.8335, 0.9981, 0.0565], ["Ga", 0.6638, 0.1671, 0.0561], ["Ga", 0.8341, 0.5005, 0.0557], ["Ga", 0.0008, 0.8342, 0.056], ["Ga", 0.0003, 0.3354, 0.0571], ["N", 0.0, 0.5, 0.0699], ["N", 0.1667, 0.8333, 0.0699], ["N", 0.0, 0.0, 0.0699], ["N", 0.1667, 0.3333, 0.0699], ["N", 0.3333, 0.6667, 0.0699], ["N", 0.3333, 0.1667, 0.0699], ["N", 0.5, 0.5, 0.0699], ["N", 0.6667, 0.8333, 0.0699], ["N", 0.5, 0.0, 0.0699], ["N", 0.6667, 0.3333, 0.0699], ["N", 0.8333, 0.6667, 0.0699], ["N", 0.8333, 0.1667, 0.0699], ["Ga", 0.0, 0.5, 0.1122], ["Ga", 0.1667, 0.8333, 0.1122], ["Ga", 0.0, 0.0, 0.1122], ["Ga", 0.1667, 0.3333, 0.1122], ["Ga", 0.3333, 0.6667, 0.1122], ["Ga", 0.3333, 0.1667, 0.1122], ["Ga", 0.5, 0.5, 0.1122], ["Ga", 0.6667, 0.8333, 0.1122], ["Ga", 0.5, 0.0, 0.1122], ["Ga", 0.6667, 0.3333, 0.1122], ["Ga", 0.8333, 0.6667, 0.1122], ["Ga", 0.8333, 0.1667, 0.1122], ["N", 0.1667, 0.6667, 0.126], ["N", 0.3333, 1.0, 0.126], ["N", 0.1667, 0.1667, 0.126], ["N", 0.3333, 0.5, 0.126], ["N", 0.5, 0.8333, 0.126], ["N", 0.5, 0.3333, 0.126], ["N", 0.6667, 0.6667, 0.126], ["N", 0.8333, 1.0, 0.126], ["N", 0.6667, 0.1667, 0.126], ["N", 0.8333, 0.5, 0.126], ["N", 0.0, 0.8333, 0.126], ["N", 1.0, 0.3333, 0.126], ["Ga", 0.1667, 0.6667, 0.1683], ["Ga", 0.3333, 1.0, 0.1683], ["Ga", 0.1667, 0.1667, 0.1683], ["Ga", 0.3333, 0.5, 0.1683], ["Ga", 0.5, 0.8333, 0.1683], ["Ga", 0.5, 0.3333, 0.1683], ["Ga", 0.6667, 0.6667, 0.1683], ["Ga", 0.8333, 1.0, 0.1683], ["Ga", 0.6667, 0.1667, 0.1683], ["Ga", 0.8333, 0.5, 0.1683], ["Ga", 0.0, 0.8333, 0.1683], ["Ga", 1.0, 0.3333, 0.1683], ["N", 0.0, 0.5, 0.1822], ["N", 0.1667, 0.8333, 0.1822], ["N", 0.0, 0.0, 0.1822], ["N", 0.1667, 0.3333, 0.1822], ["N", 0.3333, 0.6667, 0.1822], ["N", 0.3333, 0.1667, 0.1822], ["N", 0.5, 0.5, 0.1822], ["N", 0.6667, 0.8333, 0.1822], ["N", 0.5, 0.0, 0.1822], ["N", 0.6667, 0.3333, 0.1822], ["N", 0.8333, 0.6667, 0.1822], ["N", 0.8333, 0.1667, 0.1822], ["Ga", 0.0, 0.5, 0.2244], ["Ga", 0.1667, 0.8333, 0.2244], ["Ga", 0.0, 0.0, 0.2244], ["Ga", 0.1667, 0.3333, 0.2244], ["Ga", 0.3333, 0.6667, 0.2244], ["Ga", 0.3333, 0.1667, 0.2244], ["Ga", 0.5, 0.5, 0.2244], ["Ga", 0.6667, 0.8333, 0.2244], ["Ga", 0.5, 0.0, 0.2244], ["Ga", 0.6667, 0.3333, 0.2244], ["Ga", 0.8333, 0.6667, 0.2244], ["Ga", 0.8333, 0.1667, 0.2244], ["N", 0.1667, 0.6667, 0.2383], ["N", 0.3333, 1.0, 0.2383], ["N", 0.1667, 0.1667, 0.2383], ["N", 0.3333, 0.5, 0.2383], ["N", 0.5, 0.8333, 0.2383], ["N", 0.5, 0.3333, 0.2383], ["N", 0.6667, 0.6667, 0.2383], ["N", 0.8333, 1.0, 0.2383], ["N", 0.6667, 0.1667, 0.2383], ["N", 0.8333, 0.5, 0.2383], ["N", 0.0, 0.8333, 0.2383], ["N", 1.0, 0.3333, 0.2383], ["H", 0.3333, 1.0, 0.2603], ["H", 0.1667, 0.1667, 0.2603], ["H", 0.3333, 0.5, 0.2603], ["H", 0.5, 0.8333, 0.2603], ["H", 0.6667, 0.6667, 0.2603], ["H", 0.6667, 0.1667, 0.2603], ["H", 0.8333, 0.5, 0.2603], ["H", 0.0, 0.8333, 0.2603], ["H", 1.0, 0.3333, 0.2603], ["O", 0.5221, 0.001, 0.6463], ["O", 0.3981, 0.1291, 0.7559], ["Hf", 0.5177, 0.8345, 0.6719], ["O", 0.1228, 0.2741, 0.8417], ["Ti", 0.9299, 0.1363, 0.831], ["O", 0.7757, 0.2324, 0.6833], ["O", 0.289, 0.2576, 0.7992], ["Hf", 0.2186, 0.7492, 0.8771], ["O", 0.5783, 0.4687, 0.7081], ["O", 0.417, 0.8341, 0.8557], ["Ti", 0.354, 0.0265, 0.9324], ["O", 0.2772, 0.4713, 0.7452], ["O", 0.188, 0.0053, 0.9175], ["O", 0.9577, 0.6722, 0.6978], ["Ti", 0.1618, 0.5484, 0.7625], ["O", 0.3496, 0.6733, 0.6466], ["O", 0.1473, 0.8848, 0.8686], ["O", 0.4317, 0.9944, 0.8064], ["O", 0.8906, 0.6988, 0.9627], ["Hf", 0.4753, 0.5504, 0.7297], ["Hf", 0.6856, 0.8552, 0.7804], ["O", 0.0503, 0.7121, 0.9152], ["O", 0.4962, 0.0075, 0.9583], ["O", 0.2162, 0.6083, 0.906], ["Ti", 0.0193, 0.8266, 0.9397], ["O", 0.1271, 0.9605, 0.7928], ["Hf", 0.5445, 0.305, 0.8727], ["O", 0.937, 0.6911, 0.8361], ["O", 0.3217, 0.1799, 0.6475], ["Ti", 0.9669, 0.3276, 0.6665], ["O", 0.9349, 0.3126, 0.8182], ["O", 0.6432, 0.8233, 0.9622], ["O", 0.0078, 0.3459, 0.7525], ["O", 0.1223, 0.445, 0.6923], ["Ti", 0.5981, 0.1587, 0.673], ["O", 0.6638, 0.3805, 0.961], ["O", 0.028, 0.1021, 0.8992], ["Hf", 0.5333, 0.6057, 0.8768], ["O", 0.6028, 0.7174, 0.7496], ["O", 0.5608, 0.8243, 0.8141], ["Ti", 0.6677, 0.024, 0.7267], ["O", 0.9757, 0.1668, 0.6956], ["O", 0.5239, 0.9861, 0.6999], ["O", 0.126, 0.1268, 0.7433], ["Ti", 0.1788, 0.6631, 0.9388], ["O", 0.5562, 0.9333, 0.7572], ["Hf", 0.5006, 0.3528, 0.9403], ["O", 0.056, 0.5185, 0.9609], ["O", 0.1564, 0.3719, 0.644], ["Ti", 0.9791, 0.7859, 0.6649], ["O", 0.9503, 0.8057, 0.7487], ["Ti", 0.9643, 0.6496, 0.7346], ["O", 0.948, 0.9076, 0.6956], ["Hf", 0.5368, 0.862, 0.9338], ["O", 0.361, 0.1709, 0.961], ["O", 0.9786, 0.9855, 0.9574], ["O", 0.4721, 0.1879, 0.911], ["Ti", 0.9551, 0.9565, 0.7328], ["O", 0.006, 0.5679, 0.8723], ["O", 0.5332, 0.4475, 0.7627], ["Hf", 0.8809, 0.6577, 0.8803], ["O", 0.1862, 0.8502, 0.9609], ["O", 0.4445, 0.4644, 0.963], ["O", 0.0046, 0.0, 0.8475], ["Ti", 0.3703, 0.6897, 0.8244], ["O", 0.888, 0.1618, 0.6417], ["O", 0.832, 0.6644, 0.645], ["O", 0.6192, 0.2896, 0.781], ["O", 0.6961, 0.1947, 0.7416], ["Hf", 0.1204, 0.3046, 0.7232], ["O", 0.7962, 0.4506, 0.8114], ["Hf", 0.6456, 0.4894, 0.8006], ["O", 0.8922, 0.8211, 0.9094], ["O", 0.3064, 0.2039, 0.8634], ["O", 0.4906, 0.4378, 0.9], ["O", 0.7454, 0.7088, 0.7983], ["O", 0.817, 0.9914, 0.7461], ["O", 0.5263, 0.4144, 0.8359], ["O", 0.674, 0.8584, 0.6447], ["Hf", 0.832, 0.3255, 0.7801], ["O", 0.1313, 0.8126, 0.6462], ["Hf", 0.9511, 0.8585, 0.8163], ["O", 0.8101, 0.476, 0.7462], ["Hf", 0.6, 0.3351, 0.7371], ["O", 0.5107, 0.2179, 0.6992], ["O", 0.9773, 0.9504, 0.6432], ["Hf", 0.9841, 0.5184, 0.8313], ["O", 0.78, 0.0665, 0.8519], ["Ti", 0.5299, 0.0802, 0.7765], ["O", 0.9542, 0.4475, 0.6442], ["O", 0.3086, 0.3656, 0.6957], ["Hf", 0.4539, 0.3334, 0.6714], ["Hf", 0.8623, 0.0012, 0.6682], ["O", 0.6991, 0.119, 0.7976], ["O", 0.7321, 0.4595, 0.8835], ["Ti", 0.1426, 0.0447, 0.8789], ["Ti", 0.2974, 0.3272, 0.8357], ["O", 0.3479, 0.7108, 0.9596], ["O", 0.6998, 0.9177, 0.6964], ["O", 0.7367, 0.0037, 0.9195], ["O", 0.3821, 0.5423, 0.843], ["O", 0.3094, 0.6413, 0.7879], ["O", 0.1935, 0.6551, 0.8356], ["O", 0.4519, 0.4866, 0.647], ["O", 0.5776, 0.1655, 0.8555], ["O", 0.7245, 0.6923, 0.8649], ["Ti", 0.8868, 0.9832, 0.9213], ["Ti", 0.2426, 0.1164, 0.7738], ["O", 0.4348, 0.6512, 0.6957], ["O", 0.0244, 0.5351, 0.7867], ["O", 0.6092, 0.3009, 0.6473], ["O", 0.5193, 0.7289, 0.9033], ["Ti", 0.294, 0.5018, 0.6688], ["Hf", 0.5819, 0.0113, 0.8369], ["O", 0.3543, 0.8791, 0.9126], ["O", 0.1357, 0.6599, 0.7379], ["O", 0.8754, 0.9928, 0.8022]]}, "structure_after_r2scan": {"lattice_angstrom": [[9.567, 5.524, 0.0], [-9.567, 5.524, 0.0], [0.0, 0.0, 46.288]], "sites_fractional": [["Ga", 0.9936, 0.4933, 0.6058], ["Ga", 0.1628, 0.8285, 0.6069], ["Ga", 0.9981, 0.9914, 0.6044], ["Ga", 0.1627, 0.3315, 0.605], ["Ga", 0.3313, 0.6635, 0.6063], ["Ga", 0.3284, 0.163, 0.6084], ["Ga", 0.4928, 0.4961, 0.6069], ["Ga", 0.6656, 0.8315, 0.6049], ["Ga", 0.5006, 0.9976, 0.6065], ["Ga", 0.6604, 0.3284, 0.6077], ["Ga", 0.8305, 0.6628, 0.6055], ["Ga", 0.8375, 0.1629, 0.6037], ["N", 0.1634, 0.6614, 0.5933], ["N", 0.3321, 0.9973, 0.5938], ["N", 0.1634, 0.1636, 0.5928], ["N", 0.3306, 0.4983, 0.5917], ["N", 0.4973, 0.8305, 0.5922], ["N", 0.4958, 0.3305, 0.593], ["N", 0.6617, 0.6617, 0.593], ["N", 0.8324, 0.9942, 0.5907], ["N", 0.668, 0.1653, 0.5932], ["N", 0.8268, 0.4935, 0.5927], ["N", 0.9984, 0.8263, 0.5907], ["N", 0.9988, 0.3319, 0.5905], ["Ga", 0.1663, 0.6661, 0.5506], ["Ga", 0.333, 0.9999, 0.551], ["Ga", 0.1668, 0.1666, 0.5504], ["Ga", 0.3334, 0.5001, 0.55], ["Ga", 0.4995, 0.8331, 0.5501], ["Ga", 0.4994, 0.3331, 0.5508], ["Ga", 0.6658, 0.6656, 0.5504], ["Ga", 0.8334, 0.9991, 0.5493], ["Ga", 0.6668, 0.167, 0.5505], ["Ga", 0.8321, 0.4988, 0.5505], ["Ga", 0.0, 0.8322, 0.5495], ["Ga", 0.0004, 0.3337, 0.5493], ["N", 0.0, 0.5, 0.5362], ["N", 0.1667, 0.8333, 0.5362], ["N", 0.0, 0.0, 0.5362], ["N", 0.1667, 0.3333, 0.5362], ["N", 0.3333, 0.6667, 0.5362], ["N", 0.3333, 0.1667, 0.5362], ["N", 0.5, 0.5, 0.5362], ["N", 0.6667, 0.8333, 0.5362], ["N", 0.5, 0.0, 0.5362], ["N", 0.6667, 0.3333, 0.5362], ["N", 0.8333, 0.6667, 0.5362], ["N", 0.8333, 0.1667, 0.5362], ["Ga", 0.0, 0.5, 0.4939], ["Ga", 0.1667, 0.8333, 0.4939], ["Ga", 0.0, 0.0, 0.4939], ["Ga", 0.1667, 0.3333, 0.4939], ["Ga", 0.3333, 0.6667, 0.4939], ["Ga", 0.3333, 0.1667, 0.4939], ["Ga", 0.5, 0.5, 0.4939], ["Ga", 0.6667, 0.8333, 0.4939], ["Ga", 0.5, 0.0, 0.4939], ["Ga", 0.6667, 0.3333, 0.4939], ["Ga", 0.8333, 0.6667, 0.4939], ["Ga", 0.8333, 0.1667, 0.4939], ["N", 0.1667, 0.6667, 0.4801], ["N", 0.3333, 1.0, 0.4801], ["N", 0.1667, 0.1667, 0.4801], ["N", 0.3333, 0.5, 0.4801], ["N", 0.5, 0.8333, 0.4801], ["N", 0.5, 0.3333, 0.4801], ["N", 0.6667, 0.6667, 0.4801], ["N", 0.8333, 1.0, 0.4801], ["N", 0.6667, 0.1667, 0.4801], ["N", 0.8333, 0.5, 0.4801], ["N", 0.0, 0.8333, 0.4801], ["N", 1.0, 0.3333, 0.4801], ["Ga", 0.1667, 0.6667, 0.4378], ["Ga", 0.3333, 1.0, 0.4378], ["Ga", 0.1667, 0.1667, 0.4378], ["Ga", 0.3333, 0.5, 0.4378], ["Ga", 0.5, 0.8333, 0.4378], ["Ga", 0.5, 0.3333, 0.4378], ["Ga", 0.6667, 0.6667, 0.4378], ["Ga", 0.8333, 1.0, 0.4378], ["Ga", 0.6667, 0.1667, 0.4378], ["Ga", 0.8333, 0.5, 0.4378], ["Ga", 0.0, 0.8333, 0.4378], ["Ga", 1.0, 0.3333, 0.4378], ["N", 0.0, 0.5, 0.424], ["N", 0.1667, 0.8333, 0.424], ["N", 0.0, 0.0, 0.424], ["N", 0.1667, 0.3333, 0.424], ["N", 0.3333, 0.6667, 0.424], ["N", 0.3333, 0.1667, 0.424], ["N", 0.5, 0.5, 0.424], ["N", 0.6667, 0.8333, 0.424], ["N", 0.5, 0.0, 0.424], ["N", 0.6667, 0.3333, 0.424], ["N", 0.8333, 0.6667, 0.424], ["N", 0.8333, 0.1667, 0.424], ["Ga", 0.0, 0.5, 0.3817], ["Ga", 0.1667, 0.8333, 0.3817], ["Ga", 0.0, 0.0, 0.3817], ["Ga", 0.1667, 0.3333, 0.3817], ["Ga", 0.3333, 0.6667, 0.3817], ["Ga", 0.3333, 0.1667, 0.3817], ["Ga", 0.5, 0.5, 0.3817], ["Ga", 0.6667, 0.8333, 0.3817], ["Ga", 0.5, 0.0, 0.3817], ["Ga", 0.6667, 0.3333, 0.3817], ["Ga", 0.8333, 0.6667, 0.3817], ["Ga", 0.8333, 0.1667, 0.3817], ["N", 0.1667, 0.6667, 0.3679], ["N", 0.3333, 1.0, 0.3679], ["N", 0.1667, 0.1667, 0.3679], ["N", 0.3333, 0.5, 0.3679], ["N", 0.5, 0.8333, 0.3679], ["N", 0.5, 0.3333, 0.3679], ["N", 0.6667, 0.6667, 0.3679], ["N", 0.8333, 1.0, 0.3679], ["N", 0.6667, 0.1667, 0.3679], ["N", 0.8333, 0.5, 0.3679], ["N", 0.0, 0.8333, 0.3679], ["N", 1.0, 0.3333, 0.3679], ["H", 0.3333, 1.0, 0.3459], ["H", 0.1667, 0.1667, 0.3459], ["H", 0.3333, 0.5, 0.3459], ["H", 0.5, 0.8333, 0.3459], ["H", 0.6667, 0.6667, 0.3459], ["H", 0.6667, 0.1667, 0.3459], ["H", 0.8333, 0.5, 0.3459], ["H", 0.0, 0.8333, 0.3459], ["H", 1.0, 0.3333, 0.3459], ["Ga", 0.0069, 0.5081, 0.9986], ["Ga", 0.172, 0.8386, 0.0009], ["Ga", 0.9987, 0.9989, 0.997], ["Ga", 0.1736, 0.3397, 0.005], ["Ga", 0.3385, 0.6768, 0.9989], ["Ga", 0.3404, 0.1698, 0.0], ["Ga", 0.4989, 0.5012, 0.9997], ["Ga", 0.6639, 0.8298, 0.0002], ["Ga", 0.5005, 0.0018, 0.9979], ["Ga", 0.6702, 0.344, 0.9988], ["Ga", 0.8392, 0.6699, 0.9999], ["Ga", 0.8328, 0.1673, 0.0062], ["N", 0.1707, 0.6717, 0.0144], ["N", 0.3384, 0.0041, 0.0144], ["N", 0.1675, 0.168, 0.0119], ["N", 0.3347, 0.5086, 0.0144], ["N", 0.5032, 0.8396, 0.0145], ["N", 0.502, 0.3364, 0.015], ["N", 0.6693, 0.6652, 0.0136], ["N", 0.8351, 0.0008, 0.0132], ["N", 0.668, 0.1723, 0.0125], ["N", 0.8405, 0.5032, 0.0137], ["N", 0.0053, 0.8413, 0.0142], ["N", 0.0023, 0.3353, 0.0133], ["Ga", 0.1677, 0.6678, 0.0558], ["Ga", 0.3341, 0.0001, 0.0559], ["Ga", 0.1667, 0.1648, 0.0557], ["Ga", 0.3355, 0.5033, 0.0565], ["Ga", 0.4999, 0.8343, 0.0558], ["Ga", 0.5004, 0.3338, 0.0561], ["Ga", 0.6672, 0.6658, 0.0556], ["Ga", 0.8336, 0.998, 0.0562], ["Ga", 0.6639, 0.1671, 0.0559], ["Ga", 0.8342, 0.5006, 0.0556], ["Ga", 0.0009, 0.8342, 0.0558], ["Ga", 0.0007, 0.3355, 0.0569], ["N", 0.0, 0.5, 0.0699], ["N", 0.1667, 0.8333, 0.0699], ["N", 0.0, 0.0, 0.0699], ["N", 0.1667, 0.3333, 0.0699], ["N", 0.3333, 0.6667, 0.0699], ["N", 0.3333, 0.1667, 0.0699], ["N", 0.5, 0.5, 0.0699], ["N", 0.6667, 0.8333, 0.0699], ["N", 0.5, 0.0, 0.0699], ["N", 0.6667, 0.3333, 0.0699], ["N", 0.8333, 0.6667, 0.0699], ["N", 0.8333, 0.1667, 0.0699], ["Ga", 0.0, 0.5, 0.1122], ["Ga", 0.1667, 0.8333, 0.1122], ["Ga", 0.0, 0.0, 0.1122], ["Ga", 0.1667, 0.3333, 0.1122], ["Ga", 0.3333, 0.6667, 0.1122], ["Ga", 0.3333, 0.1667, 0.1122], ["Ga", 0.5, 0.5, 0.1122], ["Ga", 0.6667, 0.8333, 0.1122], ["Ga", 0.5, 0.0, 0.1122], ["Ga", 0.6667, 0.3333, 0.1122], ["Ga", 0.8333, 0.6667, 0.1122], ["Ga", 0.8333, 0.1667, 0.1122], ["N", 0.1667, 0.6667, 0.126], ["N", 0.3333, 1.0, 0.126], ["N", 0.1667, 0.1667, 0.126], ["N", 0.3333, 0.5, 0.126], ["N", 0.5, 0.8333, 0.126], ["N", 0.5, 0.3333, 0.126], ["N", 0.6667, 0.6667, 0.126], ["N", 0.8333, 1.0, 0.126], ["N", 0.6667, 0.1667, 0.126], ["N", 0.8333, 0.5, 0.126], ["N", 0.0, 0.8333, 0.126], ["N", 1.0, 0.3333, 0.126], ["Ga", 0.1667, 0.6667, 0.1683], ["Ga", 0.3333, 1.0, 0.1683], ["Ga", 0.1667, 0.1667, 0.1683], ["Ga", 0.3333, 0.5, 0.1683], ["Ga", 0.5, 0.8333, 0.1683], ["Ga", 0.5, 0.3333, 0.1683], ["Ga", 0.6667, 0.6667, 0.1683], ["Ga", 0.8333, 1.0, 0.1683], ["Ga", 0.6667, 0.1667, 0.1683], ["Ga", 0.8333, 0.5, 0.1683], ["Ga", 0.0, 0.8333, 0.1683], ["Ga", 1.0, 0.3333, 0.1683], ["N", 0.0, 0.5, 0.1822], ["N", 0.1667, 0.8333, 0.1822], ["N", 0.0, 0.0, 0.1822], ["N", 0.1667, 0.3333, 0.1822], ["N", 0.3333, 0.6667, 0.1822], ["N", 0.3333, 0.1667, 0.1822], ["N", 0.5, 0.5, 0.1822], ["N", 0.6667, 0.8333, 0.1822], ["N", 0.5, 0.0, 0.1822], ["N", 0.6667, 0.3333, 0.1822], ["N", 0.8333, 0.6667, 0.1822], ["N", 0.8333, 0.1667, 0.1822], ["Ga", 0.0, 0.5, 0.2244], ["Ga", 0.1667, 0.8333, 0.2244], ["Ga", 0.0, 0.0, 0.2244], ["Ga", 0.1667, 0.3333, 0.2244], ["Ga", 0.3333, 0.6667, 0.2244], ["Ga", 0.3333, 0.1667, 0.2244], ["Ga", 0.5, 0.5, 0.2244], ["Ga", 0.6667, 0.8333, 0.2244], ["Ga", 0.5, 0.0, 0.2244], ["Ga", 0.6667, 0.3333, 0.2244], ["Ga", 0.8333, 0.6667, 0.2244], ["Ga", 0.8333, 0.1667, 0.2244], ["N", 0.1667, 0.6667, 0.2383], ["N", 0.3333, 1.0, 0.2383], ["N", 0.1667, 0.1667, 0.2383], ["N", 0.3333, 0.5, 0.2383], ["N", 0.5, 0.8333, 0.2383], ["N", 0.5, 0.3333, 0.2383], ["N", 0.6667, 0.6667, 0.2383], ["N", 0.8333, 1.0, 0.2383], ["N", 0.6667, 0.1667, 0.2383], ["N", 0.8333, 0.5, 0.2383], ["N", 0.0, 0.8333, 0.2383], ["N", 1.0, 0.3333, 0.2383], ["H", 0.3333, 1.0, 0.2603], ["H", 0.1667, 0.1667, 0.2603], ["H", 0.3333, 0.5, 0.2603], ["H", 0.5, 0.8333, 0.2603], ["H", 0.6667, 0.6667, 0.2603], ["H", 0.6667, 0.1667, 0.2603], ["H", 0.8333, 0.5, 0.2603], ["H", 0.0, 0.8333, 0.2603], ["H", 1.0, 0.3333, 0.2603], ["O", 0.5254, 0.9952, 0.6464], ["O", 0.4018, 0.1169, 0.756], ["Hf", 0.5221, 0.8281, 0.6723], ["O", 0.1295, 0.2621, 0.8418], ["Ti", 0.9352, 0.1227, 0.8312], ["O", 0.7815, 0.2302, 0.6828], ["O", 0.2957, 0.2464, 0.7993], ["Hf", 0.2259, 0.7405, 0.8767], ["O", 0.5846, 0.4607, 0.7076], ["O", 0.4226, 0.8246, 0.8554], ["Ti", 0.3599, 0.0211, 0.9325], ["O", 0.2823, 0.4613, 0.7453], ["O", 0.1922, 0.9979, 0.9174], ["O", 0.9666, 0.6662, 0.6972], ["Ti", 0.1673, 0.5378, 0.763], ["O", 0.3542, 0.6675, 0.6466], ["O", 0.1495, 0.8716, 0.8689], ["O", 0.4373, 0.9867, 0.8068], ["O", 0.893, 0.6969, 0.9626], ["Hf", 0.4807, 0.5399, 0.7297], ["Hf", 0.6904, 0.8425, 0.7806], ["O", 0.0531, 0.7041, 0.916], ["O", 0.5005, 0.0026, 0.9583], ["O", 0.222, 0.602, 0.9067], ["Ti", 0.0248, 0.8226, 0.9395], ["O", 0.1322, 0.9497, 0.7924], ["Hf", 0.5538, 0.2967, 0.8727], ["O", 0.9434, 0.6801, 0.8355], ["O", 0.3236, 0.1735, 0.6475], ["Ti", 0.9742, 0.3242, 0.6665], ["O", 0.9397, 0.2988, 0.8188], ["O", 0.6416, 0.8121, 0.9623], ["O", 0.0138, 0.3367, 0.7526], ["O", 0.1297, 0.4395, 0.6925], ["Ti", 0.603, 0.1524, 0.6731], ["O", 0.6651, 0.3792, 0.9609], ["O", 0.0345, 0.0992, 0.8981], ["Hf", 0.5421, 0.5998, 0.8765], ["O", 0.6065, 0.7076, 0.7494], ["O", 0.5659, 0.8135, 0.8141], ["Ti", 0.6716, 0.0141, 0.7271], ["O", 0.9809, 0.1635, 0.695], ["O", 0.5287, 0.9787, 0.7002], ["O", 0.1311, 0.1178, 0.7431], ["Ti", 0.181, 0.6558, 0.9389], ["O", 0.5615, 0.9239, 0.7578], ["Hf", 0.5008, 0.3473, 0.9401], ["O", 0.0577, 0.5118, 0.9612], ["O", 0.1601, 0.367, 0.6441], ["Ti", 0.9831, 0.7812, 0.665], ["O", 0.9566, 0.7948, 0.7487], ["Ti", 0.9714, 0.6406, 0.734], ["O", 0.9501, 0.9006, 0.6957], ["Hf", 0.5415, 0.8552, 0.9334], ["O", 0.3632, 0.1651, 0.961], ["O", 0.9834, 0.9839, 0.957], ["O", 0.478, 0.1826, 0.9114], ["Ti", 0.9609, 0.946, 0.7332], ["O", 0.0151, 0.5633, 0.8726], ["O", 0.5391, 0.4376, 0.7623], ["Hf", 0.8901, 0.6522, 0.8798], ["O", 0.1905, 0.8479, 0.961], ["O", 0.4398, 0.4548, 0.963], ["O", 0.0098, 0.9871, 0.847], ["Ti", 0.3763, 0.6777, 0.8246], ["O", 0.891, 0.1575, 0.6416], ["O", 0.8356, 0.6618, 0.6451], ["O", 0.6261, 0.2818, 0.7803], ["O", 0.7021, 0.1854, 0.7413], ["Hf", 0.1267, 0.2957, 0.7232], ["O", 0.8019, 0.4384, 0.8113], ["Hf", 0.6504, 0.4758, 0.8005], ["O", 0.9026, 0.8212, 0.9087], ["O", 0.3117, 0.1912, 0.8635], ["O", 0.5, 0.4328, 0.8998], ["O", 0.7505, 0.6966, 0.7978], ["O", 0.8216, 0.9785, 0.7462], ["O", 0.5325, 0.4005, 0.8359], ["O", 0.6774, 0.8545, 0.6447], ["Hf", 0.839, 0.3147, 0.7804], ["O", 0.1351, 0.8105, 0.6461], ["Hf", 0.9554, 0.8461, 0.8157], ["O", 0.8184, 0.4675, 0.7455], ["Hf", 0.609, 0.3288, 0.7366], ["O", 0.5142, 0.2093, 0.6992], ["O", 0.9812, 0.9476, 0.6432], ["Hf", 0.989, 0.5053, 0.8318], ["O", 0.784, 0.0509, 0.8518], ["Ti", 0.5337, 0.071, 0.7765], ["O", 0.9605, 0.445, 0.6445], ["O", 0.3134, 0.3575, 0.6958], ["Hf", 0.4571, 0.3254, 0.6715], ["Hf", 0.8665, 0.9972, 0.6683], ["O", 0.7033, 0.1107, 0.7977], ["O", 0.7414, 0.4526, 0.8824], ["Ti", 0.1454, 0.0339, 0.8787], ["Ti", 0.3037, 0.3155, 0.836], ["O", 0.3502, 0.7075, 0.9598], ["O", 0.7041, 0.9104, 0.6965], ["O", 0.7418, 0.9983, 0.9199], ["O", 0.3904, 0.5312, 0.8432], ["O", 0.3162, 0.6289, 0.7881], ["O", 0.1995, 0.641, 0.8361], ["O", 0.4557, 0.4791, 0.647], ["O", 0.5858, 0.155, 0.8563], ["O", 0.7331, 0.6862, 0.8647], ["Ti", 0.8946, 0.9817, 0.9207], ["Ti", 0.2477, 0.1062, 0.7736], ["O", 0.4407, 0.6427, 0.6955], ["O", 0.0307, 0.5223, 0.7875], ["O", 0.6123, 0.2949, 0.6472], ["O", 0.5268, 0.723, 0.903], ["Ti", 0.2995, 0.4969, 0.6691], ["Hf", 0.5879, 0.0017, 0.8367], ["O", 0.3598, 0.8739, 0.9124], ["O", 0.1414, 0.6505, 0.7385], ["O", 0.881, 0.9817, 0.8019]]}, "definitions": "The barrier for holes is the channel's valence edge less the insulator's, and that for electrons is the insulator's conduction edge less the channel's. By our own rule, the glass's valence edge passes over one filled level for every 20 anions, which in oxides usually puts it 0.2 to 0.7 eV under the highest, and with nitrogen can put it further. Its conduction edge passes over up to as many empty levels that are spread over fewer than ten atoms.", "run_times": ["r²SCAN and HSE06 on the channel's crystal (4 atoms): 11 s on 16 vCPUs (Intel Xeon).", "melt, quench and vibrations of the glass with PET-MAD, 6 runs (102 atoms): 2,140 to 2,190 s each on 4 vCPUs (AMD EPYC).", "r²SCAN relaxation of the glass in the DFT code, 6 runs (102 atoms): 198 to 529 s each on 16 vCPUs (AMD EPYC, Intel Xeon).", "levels of the glass in the DFT code, once with HSE06 and twice with dielectric-dependent PBE0, 6 runs (102 atoms): 435 to 1,007 s each on 16 vCPUs (AMD EPYC, Intel Xeon).", "melt and quench of the insulator on the channel with PET-MAD, 10 runs (285 atoms): 723 to 2,767 s each on 16 vCPUs (AMD EPYC, Intel Xeon).", "r²SCAN relaxation of the stack in the DFT code, 10 runs (375 atoms): 566 to 1,362 s each on 16 vCPUs (AMD EPYC, Intel Xeon)."]}